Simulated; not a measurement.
{"formula": "Gd4TiO4Te4", "space_group": "C2/m", "property": "relaxed structure and formation energy", "method": {"name": "r²SCAN", "program": "dft", "known_error": "On compounds other than oxides and halides in our tests, it missed measured formation enthalpies by 0.06 eV per atom and volumes by 1.6% on average. Its competing phases and elements may have used any of our builds. Put on one zero, their energies agreed within 0.13 meV per atom in nine of ten, but about one magnetic run in fifty ended in another state."}, "notes": ["A learned potential took the relaxation's first steps, and DFT finished it. No distortion of lower symmetry was looked for, except any that an order of spins or orbitals brings, so the crystal may be unstable against one.", "The values with spin–orbit coupling rest on a further run, with no atom moved and the spins started along c. All the others leave it out.", "The hull is built from a list of measured and predicted phases of these elements, in the same method. Most of those were relaxed by a learned potential and then loosely by DFT, which in a few left the potential's cell as it was.", "In our tests the cohesive energies of 22 transition metals missed by 0.4 eV per atom on average, and a compound carries its elements' errors in proportion.", "A label such as Gd1 counts that element's sites, in the structure's order.", "Our list of phases has no other structure of this formula, so none was compared.", "r²SCAN can choose the wrong magnetic order in a metal."], "caution": "Some of these results are doubtful; see the notes after them.", "structure": {"cell": {"a": 16.828, "b": 3.891, "c": 9.935, "beta": 118.4}, "sites": [["Gd", "4i", 0.2173, 0, 0.3294], ["Gd", "4i", 0.4652, 0, 0.6668], ["Ti", "2a", 0, 0, 0], ["O", "4i", 0.0555, 0, 0.2212], ["O", "4i", 0.3151, 0, 0.5888], ["Te", "4i", 0.1183, 0, 0.6398], ["Te", "4i", 0.3738, 0, 0.9892]], "relaxed_in": "r²SCAN", "before_relaxation": {"source": "a guess, made by putting other elements into another crystal's structure, and relaxing or resizing it with learned potentials", "space_group": "C2/m", "cell": {"a": 16.881, "b": 3.921, "c": 9.892, "beta": 118.55}, "sites": [["Gd", "4i", 0.2173, 0, 0.3295], ["Gd", "4i", 0.4643, 0, 0.6652], ["Ti", "2a", 0, 0, 0], ["O", "4i", 0.0559, 0, 0.2234], ["O", "4i", 0.3145, 0, 0.5885], ["Te", "4i", 0.1188, 0, 0.6412], ["Te", "4i", 0.3752, 0, 0.9889]]}}, "values": {"formation_energy_eV_per_atom": -2.654, "energy_above_hull_meV_per_atom": 0, "cohesive_energy_eV_per_atom": 5.82, "band_gap_eV": 0.0, "states_at_fermi_level_per_eV_per_atom": 0.07, "unenhanced_sommerfeld_coefficient_mJ_per_K2_per_mol_of_atoms": 0.18, "density_g_per_cm3": 7.26, "volume_Å3_per_atom": 22.01, "magnetic_order": "antiferromagnetic", "kind_of_order_is_decided_in_this_method": false, "net_moment_μB_per_formula_unit": 0.0, "formation_energy_with_spin_orbit_eV_per_atom": -2.65, "band_gap_with_spin_orbit_eV": 0.0, "states_at_fermi_level_with_spin_orbit_per_eV_per_atom": 0.08, "dimensions_of_bonding": 3, "is_polar": false, "nearest_neighbours_Å": {"Ti–O": 1.94, "Gd–O": 2.26, "Ti–Te": 2.84, "Gd–Te": 3.2}, "neighbours": {"Gd1": "4 O (2 at 2.27, 1 at 2.31 and 1 at 2.41 Å) and 4 Te (2 at 3.27 and 2 at 3.40 Å) [GdO₄Te₄ square antiprism; 1 more Te at 4.14 Å]", "Gd2": "3 O (1 at 2.26 and 2 at 2.35 Å) and 5 Te (1 at 3.20, 2 at 3.31 and 2 at 3.34 Å) [GdO₃Te₅ square antiprism; 1 more Te at 4.16 Å]", "Ti": "2 O at 1.94 Å (180° apart) and 4 Te at 2.84 Å [TiO₂Te₄ octahedron, angles 86 to 94°]", "O1": "1 Ti at 1.94 Å and 3 Gd (2 at 2.35 and 1 at 2.41 Å)", "O2": "4 Gd (1 at 2.26, 2 at 2.27 and 1 at 2.31 Å)", "Te1": "6 Gd (2 at 3.27, 2 at 3.31 and 2 at 3.34 Å)", "Te2": "2 Ti at 2.84 Å (86° apart) and 3 Gd (1 at 3.20 and 2 at 3.40 Å)"}, "shortest_distances_of_other_pairs_Å": {"Gd–Ti": 3.56, "Gd–Gd": 3.6, "Ti–Ti": 3.89}, "lowest_mixture_of_other_formulas": [{"formula": "Gd2O2Te", "space_group": "I4/mmm", "share_of_atoms": 0.769, "formation_energy_eV_per_atom": -3.189, "structure_is_from": "the Materials Project"}, {"formula": "TiTe2", "space_group": "P-3m1", "share_of_atoms": 0.231, "formation_energy_eV_per_atom": -0.826, "structure_is_from": "the Materials Project"}], "energy_above_that_mixture_meV_per_atom": -11}, "notes_on_the_results": {"notes": ["The states at the Fermi level are averaged over about 0.1 eV. Its bands overlap so little that this average may be what gives it most of them, so they and the Sommerfeld coefficient are only rough.", "Through its 4 O and 4 Te, Gd1 shares faces with 3 Gd and 1 Ti, edges with 5 Gd, and corners with 6 Gd and 2 Ti. Through its 3 O and 5 Te, Gd2 shares faces with 4 Gd, edges with 5 Gd and 2 Ti, and corners with 6 Gd. Through its 2 O and 4 Te, Ti shares faces with 2 Gd, edges with 4 Gd and 2 Ti, and corners with 4 Gd.", "The formation energy is relative to ferromagnetic hcp Gd, ω-Ti (lower in r²SCAN than its usual form), O₂ molecules and trigonal Te.", "The relaxed crystal is itself among the listed phases, one built by analogy with a form of Gd₄TiO₄Se₄.", "The magnetic order is undecided, since the lowest states are too close to rank with confidence.", "It has no gap, as the valence and conduction bands overlap, by at least 0.20 eV.", "With spin–orbit coupling it has no gap, as the valence and conduction bands overlap by at least 0.09 eV. Without it there is none, as they overlap by at least 0.20 eV. The two overlaps come from different k-points, so a change in them needn't all be the coupling's.", "Its bands, in r²SCAN, touch or overlap only slightly, and that functional can close a real gap."]}, "run_times": {"relaxation_and_ground_state": ["The learned potential PET-OMat, first guess at the structure, which DFT may not use (13 atoms): 6 s on 4 vCPUs (Intel Xeon).", "r²SCAN single point (13 atoms, 36 k-points, spin-polarised): 25 s on 4 vCPUs (Intel Xeon).", "r²SCAN single point, 32 runs (spin-polarised): from 11 s (13 atoms, 160 k-points, light settings) to 2.1 min (26 atoms, 96 k-points, light settings) on 16 vCPUs, summing to 22 min.", "r²SCAN relaxation (13 atoms, 144 k-points, spin-polarised, 6 steps): 36 s on 16 vCPUs (Intel Xeon).", "r²SCAN single point with band energies, 2 runs (26 atoms, 200 k-points, spin-polarised): 4.3 min (bands at 14 k-points) and 5.3 min (bands at 245 k-points) on 16 vCPUs (Intel Xeon).", "r²SCAN single point with density of states (26 atoms, 36 k-points, 288-point k-mesh for the density of states, spin-polarised): 5.2 min on 16 vCPUs (Intel Xeon).", "r²SCAN+SOC single point with density of states (26 atoms, 36 k-points, 288-point k-mesh for the density of states): 6.6 min on 16 vCPUs (Intel Xeon).", "r²SCAN+SOC single point with band energies (26 atoms, 36 k-points, bands at 18 k-points): 2.6 min on 16 vCPUs (Intel Xeon).", "Together these used 12 vCPU-hours."]}}